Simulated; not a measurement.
{"formula": "RbCu2I2Br", "space_group": "P2_1/m", "property": "orbital make-up of the electronic states", "method": {"name": "r²SCAN+rVV10, with Löwdin's projections of the states", "program": "our DFT code", "known_error": "In our tests on 61 crystals, our DFT code and VASP agreed within 0.05 eV on a centre and 1 point on a share nine times in ten, but another choice of orbitals often changes a share by 10 to 60% of itself, and typically moves a centre by 0.1 eV, or by 0.3 for an early metal's d and 0.7 for a metal's p."}, "notes": ["Our DFT code projects the states on free atoms' orbitals, made orthogonal by Löwdin's method, and our own script averages over energy, so counts and shares are approximate.", "A shell's centre is the mean energy of the middle 80% of its filled states, over all its element's atoms, and its marks are the means around their 10% and 90% points. Its count includes its share of the bonds, so a formally empty shell has one too.", "Energies are from the valence-band top, and states are counted down to −12 eV, or −17 for Rb 4p, I 5p and Br 4p. A shell may have gaps between its marks, so its centre is a mean and needn't be a level. Weight in a distant band can pull a mark far out, and the centre too.", "The shares of the highest filled and the lowest empty state are means over any states that are degenerate with them. Those within 0.3 eV can differ, since a flatter band nearby can outweigh that state.", "These states are calculated without spin–orbit coupling, which would split Br 4p, I 5p and Rb 4p.", "The remaining notes are on the crystal's structure and ground state.", "r²SCAN binds monovalent Cu in halides too weakly against divalent Cu and the metal, by 0.3 to 0.5 eV for each Cu atom in our tests against measurement. So it makes the real CuCl, CuBr and CuI unstable, and halides with less Cu too stable.", "r²SCAN+rVV10 puts Cu's and Ag's filled d levels too high, so such a compound's gap is typically 1 to 2 eV too narrow, and can close."], "caution": "Some of these results are doubtful; see the notes after them.", "structure": {"cell": {"a": 8.467, "b": 5.607, "c": 8.082, "beta": 106.39}, "sites": [["Rb", "2e", 0.207, 0.25, 0.357], ["Cu", "4f", 0.3751, 0.0199, 0.8498], ["I", "2e", 0.093, 0.25, 0.7694], ["I", "2e", 0.6525, 0.25, 0.8893], ["Br", "2e", 0.6285, 0.25, 0.3964]], "relaxed_in": "r²SCAN+rVV10", "starting_structure": "a calculated one, made by putting other elements into a structure from the Materials Project or the Crystallography Open Database and relaxing it with the learned potential PET-OMat"}, "values": {"filled_shells": {"Rb 4p": {"electrons_per_atom": 6.0, "centre_eV": -11.08, "lower_mark_eV": -11.1, "upper_mark_eV": -11.0}, "Cu 3d": {"electrons_per_atom": 9.9, "centre_eV": -1.46, "lower_mark_eV": -3.2, "upper_mark_eV": -0.5}, "I 5p": {"electrons_per_atom": 5.5, "centre_eV": -3.07, "lower_mark_eV": -5.0, "upper_mark_eV": -0.6}, "Br 4p": {"electrons_per_atom": 5.7, "centre_eV": -3.14, "lower_mark_eV": -4.5, "upper_mark_eV": -0.9}}, "shares_within_0.3_eV_of_the_valence_band_top_percent": {"Cu 3d": 56, "I 5p": 35, "Br 4p": 7, "the rest": 2}, "shares_within_0.3_eV_of_the_conduction_band_bottom_percent": {"I 5p": 14, "Cu 3d": 2, "Br 4p": 2, "the rest": 82}, "shares_of_the_highest_filled_state_percent": {"Cu 3d": 50, "I 5p": 40, "Br 4p": 8, "the rest": 1}, "shares_of_the_lowest_empty_state_percent": {"I 5p": 11, "Cu 3d": 2, "Br 4p": 1, "the rest": 86}}, "ground_state": {"method": "r²SCAN+rVV10", "program": "our DFT code", "energy_above_hull_meV_per_atom": 24, "magnetic_order": "none"}, "notes_on_the_results": {"notes": ["The highest energy at which Rb 4p holds most of the states is −10.99 eV, and the next band begins 5.25 eV above that.", "The rest of the states lies in shells that aren't named, such as most elements' outer s, or in no orbital, as between the atoms. At the conduction-band bottom it is so large that the named shells are a poor description. Most metals' empty p shells aren't projected on, so their neighbours' counts and shares take in part of that weight."]}, "run_times": {"this_property": ["Our DFT code, r²SCAN+rVV10 single point with density of states (12 atoms, 60 k-points, 490-point k-mesh for the density of states): 52 s on 16 vCPUs (Intel Xeon)."]}}